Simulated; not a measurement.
{"formula": "Nb3Ir", "space_group": "Pm-3n", "property": "the elastic constants, and the bulk, shear and Young's moduli, in HSE06+D3", "method": {"name": "small strains in HSE06, starting from the crystal as relaxed in HSE06+D3", "program": "dft", "run_in": "HSE06+D3", "as_run": ["The DFT code strained the relaxed crystal in HSE06+D3. Its stresses are corrected for a coarse k-mesh by runs of r²SCAN+rVV10. r²SCAN has next to no gap there, so that correction is rough."], "in_general": "The crystal is relaxed in HSE06, with D3 dispersion if its ground state is in HSE06+D3 or has layers, chains or molecules, and strained slightly along each independent direction, in its magnetic order. Each cell's atoms are relaxed on a coarse k-mesh, and r²SCAN's change of stress on a fine one corrects for that, except in magnetic, correlated or nearly gapless insulators. The moduli are Hill's means at 0 K. The DFT code relaxes the crystal and each strained cell's atoms, and gives the stresses. Our own scripts combine them and fit the constants.", "caveats": ["Those differ slightly, which adds to the error of any difference between the runs, and can by itself fail a check."]}, "caution": "Some of these results are doubtful; see the notes after them.", "values": {"bulk_modulus_in_HSE06+D3_in_GPa": 266, "shear_modulus_in_HSE06+D3_in_GPa": 134, "Young's_modulus_in_HSE06+D3_in_GPa": 344}, "structure": {"cell": {"a": 5.061}, "sites": [["Nb", "6c", 0.25, 0, 0.5], ["Ir", "2a", 0, 0, 0]], "relaxed_in": "HSE06+D3", "starting_structure": "a measured one from the Crystallography Open Database"}, "notes_on_the_results": {"notes": ["The DFT code strained the relaxed crystal in HSE06+D3. Its stresses are corrected for a coarse k-mesh by runs of r²SCAN+rVV10. r²SCAN has next to no gap there, so that correction is rough.", "Elastic constants in GPa (atoms relaxed under strains of about 2%): C₁₁ = 530, C₁₂ = 133, C₄₄ = 103.", "A polycrystal, by Hill's mean: bulk modulus 266 GPa, shear modulus 134 GPa, Young's modulus 344 GPa, Poisson's ratio 0.28.", "With 128 k-points on the coarse mesh in place of 125, the bulk and shear moduli are 265 and 133 GPa, and single strains' stiffnesses move by up to 1%.", "Held at the hybrid's lattice and not its own, and with its atoms relaxed, r²SCAN+rVV10 gives a bulk modulus of 284 GPa and a shear modulus of 123 GPa."], "on_the_method": {"caveats": ["With 128 k-points on the coarse mesh in place of 125, the bulk and shear moduli are 265 and 133 GPa, and single strains' stiffnesses move by up to 1%."]}}, "run_times": {"this_calculation": ["r²SCAN+rVV10 relaxation in a fixed cell for the elastic constants, 3 runs (8 atoms, 14×14×14 k-mesh): from 16 s (1 step) to 81 s (3 steps) on 16 vCPUs, summing to 2.4 min.", "HSE06+D3 relaxation in a fixed cell for the elastic constants, 2 runs (8 atoms, 5×5×5 k-mesh): 74 s (4 steps) and 85 s (3 steps) on 16 vCPUs (AMD EPYC).", "r²SCAN+rVV10 single point for the elastic constants, 4 runs (8 atoms): from 6 s (5×5×5 k-mesh) to 7 s (128 k-points) on 4 vCPUs (Intel Xeon), summing to 25 s.", "r²SCAN+rVV10 single point for the elastic constants, 2 runs (8 atoms, 14×14×14 k-mesh): 15 to 24 s each on 16 vCPUs.", "HSE06+D3 single point for the elastic constants, 2 runs (8 atoms, 128 k-points): 32 to 38 s each on 16 vCPUs (AMD EPYC).", "Together these used 1.9 vCPU-hours."]}}